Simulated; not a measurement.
{"formula": "Ba4OS3", "space_group": "Pmm2", "property": "electric field gradients and quadrupole couplings", "method": {"name": "r²SCAN+rVV10", "program": "dft", "known_error": "In our tests on 74 crystals, 83 quadrupole couplings of various elements lay typically 10% from the measured ones, and within 25% four times in five, though small ones can be far off."}, "notes": ["The gradients are for atoms at rest. Vzz is the tensor's principal value of largest size. A coupling is the size of eQVzz/h, for the isotope's tabulated quadrupole moment Q (Stone, IAEA, INDC(NDS)-0833, 2021). A site's number counts its element's sites in the structure's order.", "The remaining notes are on the crystal's structure and ground state.", "The gap in r²SCAN+rVV10 is typically 20 to 30% too narrow, by our tests."], "caution": "Some of these results are doubtful; see the notes after them.", "structure": {"cell": {"a": 4.336, "b": 8.769, "c": 6.343}, "sites": [["Ba", "1a", 0, 0, 0], ["Ba", "1b", 0, 0.5, 0.0538], ["Ba", "2h", 0.5, 0.2233, 0.5493], ["O", "1a", 0, 0, 0.603], ["S", "1b", 0, 0.5, 0.5554], ["S", "2h", 0.5, 0.2456, 0.0562]], "relaxed_in": "r²SCAN+rVV10", "starting_structure": "a calculated one from the Open Quantum Materials Database"}, "values": {"sites": {"Ba1": {"Vzz_1e21_V_per_m2": 7.67, "asymmetry": 0.07, "isotope": "137Ba", "quadrupole_coupling_size_MHz": 43.8, "highest_NQR_line_MHz": 21.9}, "Ba2": {"Vzz_1e21_V_per_m2": -1.4, "asymmetry": 0.28, "isotope": "137Ba", "quadrupole_coupling_size_MHz": 7.97, "highest_NQR_line_MHz": 4.04}, "Ba3": {"Vzz_1e21_V_per_m2": 2.92, "asymmetry": 0.86, "isotope": "137Ba", "quadrupole_coupling_size_MHz": 16.7, "highest_NQR_line_MHz": 9.31}, "O": {"Vzz_1e21_V_per_m2": -1.11, "asymmetry": 0.5, "Vzz_axis": "along c (towards a neighbouring Ba)", "isotope": "17O", "quadrupole_coupling_size_MHz": 0.684, "highest_NQR_line_MHz": 0.197}, "S1": {"Vzz_1e21_V_per_m2": 1.18, "asymmetry": 0.63, "isotope": "33S", "quadrupole_coupling_size_MHz": 1.98, "highest_NQR_line_MHz": 1.05}, "S2": {"Vzz_1e21_V_per_m2": 1.23, "asymmetry": 0.11, "isotope": "33S", "quadrupole_coupling_size_MHz": 2.06, "highest_NQR_line_MHz": 1.03}}}, "ground_state": {"method": "r²SCAN+rVV10", "program": "dft", "energy_above_hull_meV_per_atom": 87, "magnetic_order": "none"}, "notes_on_the_results": {"notes": ["By Löwdin's projections, O's p orbital along the axis of Vzz holds 1.67 electrons, and the two across it 1.66 each on average. These counts move charge from anions to cations, so they compare only between sites with like neighbours, and to about 0.03 electron. In our tests an imbalance of under 0.2 electron followed the gradient poorly.", "Where the asymmetry is near 1, Vzz's sign and axis say little.", "The remaining notes are on the crystal's structure and ground state.", "The crystal's relaxation began in space group Pm with 8 atoms in the primitive cell, and ended within 0.03 Å of the higher symmetry of space group Pmm2."]}, "run_times": {"this_property": ["r²SCAN+rVV10 single point with electric field gradients (8 atoms, 144 k-points): 19 s on 4 vCPUs (AMD EPYC).", "r²SCAN+rVV10 single point (8 atoms, 144 k-points): 23 s on 4 vCPUs (AMD EPYC).", "Together these used 2.8 vCPU-minutes."]}}